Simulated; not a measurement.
{"formula": "Sc8Fe2Al", "space_group": "C2/m", "property": "electric field gradients and quadrupole couplings", "method": {"name": "r²SCAN", "program": "dft", "known_error": "In our tests on 74 crystals, none a known magnet or with a U, 83 quadrupole couplings lay typically 10% from the measured ones, but small ones can be far off, and in four salts with nearly degenerate d orbitals Fe's Mössbauer splittings were mostly 1.6 to 3 times too large."}, "notes": ["The gradients are for atoms at rest. Vzz is the tensor's principal value of largest size. A coupling is the size of eQVzz/h, for the isotope's tabulated quadrupole moment Q (Stone, IAEA, INDC(NDS)-0833, 2021). A site's number counts its element's sites in the structure's order.", "The gradients are those of the magnetic state, whose order, uneven filling of the orbitals or slight distortion can give a site a gradient or an asymmetry that the structure's symmetry forbids. Where it makes a site's atoms differ, the largest is given. An NQR line leaves out the hyperfine field of that order, which would split it.", "The remaining notes are on the crystal's structure and ground state.", "r²SCAN puts the magnetic metals Cr, Fe and Co too low in energy beside many of their compounds, so one that has been made can seem unstable, most of all where that element is among its competing phases.", "r²SCAN can give a metal moments that are too large, or that the real one lacks, and can choose the wrong order."], "caution": "Some of these results are doubtful; see the notes after them.", "values": {"sites": {"Sc1": {"Vzz_1e21_V_per_m2": 3.96, "asymmetry": 0.51, "isotope": "45Sc", "quadrupole_coupling_size_MHz": 21.1, "highest_NQR_line_MHz": 4.39}, "Sc2": {"Vzz_1e21_V_per_m2": 3.57, "asymmetry": 0.26, "isotope": "45Sc", "quadrupole_coupling_size_MHz": 19.0, "highest_NQR_line_MHz": 4.04}, "Sc3": {"Vzz_1e21_V_per_m2": -3.34, "asymmetry": 0.9, "isotope": "45Sc", "quadrupole_coupling_size_MHz": 17.8, "highest_NQR_line_MHz": 3.48}, "Fe": {"Vzz_1e21_V_per_m2": 2.82, "asymmetry": 0.35}, "Al": {"Vzz_1e21_V_per_m2": 1.31, "asymmetry": 0.3, "Vzz_axis": "at 90° to its shortest bond (to Sc)", "isotope": "27Al", "quadrupole_coupling_size_MHz": 4.65, "highest_NQR_line_MHz": 1.37}}}, "structure": {"cell": {"a": 8.212, "b": 12.285, "c": 4.854, "beta": 105.11}, "sites": [["Sc", "4g", 0, 0.2431, 0], ["Sc", "4i", 0.3812, 0, 0.1937], ["Sc", "8j", 0.1963, 0.1334, 0.5837], ["Fe", "4h", 0, 0.3163, 0.5], ["Al", "2a", 0, 0, 0]], "relaxed_in": "r²SCAN", "starting_structure": "a calculated one from the Alexandria database"}, "ground_state": {"method": "r²SCAN", "program": "dft", "energy_above_hull_meV_per_atom": 145, "magnetic_order": "antiferromagnetic"}, "notes_on_the_results": {"notes": ["By Löwdin's projections, Al's p orbital along the axis of Vzz holds 1.00 electrons, and the two across it 1.06 each on average. These counts move charge from anions to cations, so they compare only between sites with like neighbours, and to about 0.03 electron. In our tests an imbalance of under 0.2 electron followed the gradient poorly.", "At Sc1, Sc2, Sc3 and Fe, a coarser mesh of k-points may change the gradient by up to a quarter, or by 0.04 × 10²¹ V/m² where it is small.", "Where the asymmetry is near 1, Vzz's sign and axis say little."]}, "run_times": {"this_property": ["r²SCAN single point with electric field gradients, 2 runs (22 atoms, spin-polarised): 94 s (192 k-points) and 3.0 min (486 k-points) on 16 vCPUs (AMD EPYC).", "r²SCAN single point (22 atoms, 192 k-points, spin-polarised): 1.8 min on 16 vCPUs (AMD EPYC).", "Together these used 1.7 vCPU-hours."]}}